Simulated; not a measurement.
{"formula": "Sc2WRu5Si2", "space_group": "P4/mbm", "property": "electric field gradients and quadrupole couplings", "method": {"name": "r²SCAN", "program": "dft", "known_error": "In our tests on 74 crystals, 83 quadrupole couplings of various elements lay typically 10% from the measured ones, and within 25% four times in five, though small ones can be far off."}, "notes": ["The gradients are for atoms at rest. Vzz is the tensor's principal value of largest size. A coupling is the size of eQVzz/h, for the isotope's tabulated quadrupole moment Q (Stone, IAEA, INDC(NDS)-0833, 2021). A site's number counts its element's sites in the structure's order.", "Spin–orbit coupling is left out, which can move the gradients at and beside W. In our tests it moved some heavy elements' by next to nothing, and Bi's in Bi₂Se₃ by over half.", "We haven't compared a gradient at W with measurement, so the known error doesn't cover it."], "caution": "Some of these results are doubtful; see the notes after them.", "structure": {"cell": {"a": 9.767, "c": 3.156}, "sites": [["Sc", "4g", 0.1723, 0.6723, 0], ["W", "2a", 0, 0, 0], ["Ru", "2c", 0, 0.5, 0.5], ["Ru", "8j", 0.0697, 0.2041, 0.5], ["Si", "4g", 0.3732, 0.8732, 0]], "relaxed_in": "r²SCAN", "starting_structure": "a calculated one from the Alexandria database"}, "values": {"sites": {"Sc": {"Vzz_1e21_V_per_m2": -1.61, "asymmetry": 0.85, "Vzz_axis": "at right angles to c (towards a neighbouring Si)", "isotope": "45Sc", "quadrupole_coupling_size_MHz": 8.56, "highest_NQR_line_MHz": 1.69}, "W": {"Vzz_1e21_V_per_m2": -0.04}, "Ru1": {"Vzz_1e21_V_per_m2": 8.05, "asymmetry": 0.19, "isotope": "101Ru", "quadrupole_coupling_size_MHz": 89.5, "highest_NQR_line_MHz": 26.7}, "Ru2": {"Vzz_1e21_V_per_m2": -6.76, "asymmetry": 0.61, "isotope": "101Ru", "quadrupole_coupling_size_MHz": 75.2, "highest_NQR_line_MHz": 21.2}, "Si": {"Vzz_1e21_V_per_m2": 0.1, "asymmetry": 0.3}}}, "ground_state": {"method": "r²SCAN", "program": "dft", "energy_above_hull_meV_per_atom": 0, "magnetic_order": "none"}, "notes_on_the_results": {"notes": ["At W, Ru1, Ru2 and Si, a coarser mesh of k-points may change the gradient by up to a quarter, or by 0.04 × 10²¹ V/m² where it is small.", "At W the asymmetry comes out as 0.00. Only Vzz is given as a value, and it shows only that the gradient is near zero, since in a metal so small a one may be mostly the k-mesh's noise.", "Where the asymmetry is near 1, Vzz's sign and axis say little.", "The remaining notes are on the crystal's structure and ground state.", "The ground state's bands, in r²SCAN, touch or overlap only slightly, and that functional can close a real gap."]}, "run_times": {"this_property": ["r²SCAN single point with electric field gradients, 2 runs (20 atoms): 14 s (288 k-points) and 25 s (640 k-points) on 16 vCPUs."]}}